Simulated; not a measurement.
{"formula": "SrBiO(BO3)", "space_group": "C2/m", "property": "spin–orbit splittings at the band edges", "method": {"name": "r²SCAN with spin–orbit coupling", "program": "dft", "known_error": "In our tests on 11 semiconductors with no atom heavier than tellurium, r²SCAN's split-off energies were typically 5% under the measured ones (in Carrier and Wei, arXiv:cond-mat/0403409), while its gaps are usually too narrow, and its spin splittings have had only one test against measurement (Sakano et al., arXiv:1205.3005)."}, "notes": ["The bands, and so the gap, were made self-consistent with spin–orbit coupling, with no atom moved.", "The crystal has an inversion, which with time reversal keeps every level twofold, so no band's spins are split.", "Coordinates of k are in the reciprocal axes of the conventional cell.", "The remaining notes are on the crystal's structure and ground state.", "With spin–orbit coupling a gap in r²SCAN is usually too narrow, so it needn't be nearer the real one than the gap without."], "values": {"r²SCAN_gap_without_the_coupling_eV": 3.31, "r²SCAN_gap_with_the_coupling_eV": 3.18, "valence_top_at": "near k = (0.44, 0.5, 0.03)", "conduction_bottom_at": "zone-boundary point k = (1, 0, 0)", "valence_spin_splitting_meV": 0, "valence_spin_splitting_coefficient_α_eV_Å": 0, "conduction_spin_splitting_meV": 0, "conduction_spin_splitting_coefficient_α_eV_Å": 0}, "structure": {"cell": {"a": 12.425, "b": 5.104, "c": 6.353, "beta": 102.28}, "sites": [["Sr", "4i", 0.1778, 0, 0.213], ["Bi", "4i", 0.4547, 0, 0.2378], ["B", "4i", 0.1146, 0, 0.6701], ["O", "4i", 0.0452, 0, 0.8139], ["O", "4i", 0.3381, 0, 0.9602], ["O", "8j", 0.1454, 0.234, 0.5947]], "relaxed_in": "r²SCAN", "starting_structure": "a calculated one from the Open Quantum Materials Database"}, "ground_state": {"method": "r²SCAN", "program": "dft", "energy_above_hull_meV_per_atom": 51, "magnetic_order": "none"}, "notes_on_the_results": {"notes": ["Without the coupling, neither edge is a threefold level that lies clear of the other bands, so no split-off energy is given.", "The remaining notes are on the crystal's structure and ground state.", "The crystal lies 51 meV per atom above another structure of this formula, one built by analogy with a form of PbBiBO₄, in space group P2_1/c.", "Without spin–orbit coupling, a wide gap in r²SCAN of an oxide of Bi is typically within about 10% of the measured edge of absorption."]}, "run_times": {"this_property": ["r²SCAN+SOC single point with band energies (14 atoms, 50 k-points, with a search for the band edges over many further k-points): 17 s on 16 vCPUs (AMD EPYC)."]}}